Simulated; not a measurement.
{"formula": "SrVMoO6", "space_group": "P1", "property": "piezoelectric response", "method": {"name": "r²SCAN+U (U = 1 eV on V and 2.7 eV on Mo), from the Berry phases and stresses of strained cells, the Born charges and the vibrations at Γ, at 0 K, with those charges from Berry phases, and with the electronic permittivity in HSE06, in its magnetic order", "program": "dft", "known_error": "In our tests of r²SCAN on three crystals like wurtzite, d₃₃ was 2 to 20% from the measured one, and a soft crystal's coefficients, or those whose electrons' and atoms' parts largely cancel, can be much further off; none of those tests was on a magnet."}, "notes": ["Perturbation theory here doesn't take r²SCAN with spin, so the electronic permittivity, on which k² and g rest in part, is HSE06's. In our tests HSE06's electronic permittivity was 5% below the measured one in MnO, and 7 to 25% below PBEsol+U's in four oxides.", "The coefficients are the independent ones of one domain, in Voigt's notation, with x along a and y in the plane of a and b. e is for a held strain, and d for a free crystal. Both change sign in the inverted crystal.", "The remaining notes are on the crystal's structure and ground state.", "r²SCAN+U can choose the wrong magnetic order, or give one to a crystal that really has none.", "A U can give moments to a compound with one d electron that really has none, as it does the metal SrVO₃, and VO₂, whose ions really pair."], "caution": "The crystal's structure or ground state is in some doubt; see the notes after the results.", "structure": {"cell": {"a": 5.067, "b": 5.121, "c": 5.338, "alpha": 90.75, "beta": 91.43, "gamma": 118.07}, "sites": [["Sr", "1a", 0, 0, 0], ["V", "1a", 0.3291, 0.6701, 0.4457], ["Mo", "1a", 0.6563, 0.317, 0.5235], ["O", "1a", 0.0035, 0.3673, 0.678], ["O", "1a", 0.0034, 0.6081, 0.284], ["O", "1a", 0.3802, 0.0017, 0.6888], ["O", "1a", 0.4078, 0.3837, 0.2757], ["O", "1a", 0.6221, 0.6167, 0.6872], ["O", "1a", 0.6173, -0.0036, 0.2845]], "relaxed_in": "r²SCAN+U (U = 1 eV on V and 2.7 eV on Mo)", "starting_structure": "a calculated one from the Alexandria database"}, "values": {"largest_longitudinal_e_C_per_m2": 0.55, "largest_longitudinal_d_pC_per_N": 8.1, "largest_shear_d_pC_per_N": 15.6, "size_of_hydrostatic_d_pC_per_N": 3.2, "largest_longitudinal_g_mV_m_per_N": 52.7, "largest_thickness_coupling_k2_percent": 1.4, "largest_shear_thickness_coupling_k2_percent": 3.2, "largest_clamped_film_e31f_C_per_m2": 0.72, "largest_harvesting_figure_GPa": 2.5, "e_C_per_m2": {"e11": -0.08, "e12": -0.15, "e13": -0.33, "e14": -0.11, "e15": 0.13, "e16": -0.2, "e21": 0.15, "e22": 0.15, "e23": -0.23, "e24": 0.35, "e25": 0.3, "e26": -0.21, "e31": 0.21, "e32": 0.06, "e33": -0.03, "e34": -0.01, "e35": -0.01, "e36": -0.02}, "d_pC_per_N": {"d11": 1.4, "d12": -0.8, "d13": -3.5, "d14": -1.4, "d15": 4.3, "d16": -2.5, "d21": 3.3, "d22": -1.0, "d23": -3.4, "d24": 12.5, "d25": 8.9, "d26": -6.9, "d31": 1.5, "d32": -0.3, "d33": -0.9, "d34": 0.2, "d35": 0.5, "d36": -0.4}}, "ground_state": {"method": "r²SCAN+U", "program": "dft", "energy_above_hull_meV_per_atom": 94, "magnetic_order": "ferromagnetic", "kind_of_order_is_decided_in_this_method": false}, "notes_on_the_results": {"notes": ["Elastic constants, with the atoms free and no field: C₁₁ = 204, C₁₂ = 100, C₁₃ = 56.8, C₂₂ = 196, C₂₃ = 57.1, C₃₃ = 104, C₄₄ = 38.6, C₅₅ = 39.0 and C₆₆ = 60.5 GPa, among others.", "The longitudinal e is largest in size along (x, y, z) = (−0.59, −0.59, 0.55), at +0.55 C/m². Of that, +0.09 comes from the electrons with the atoms held, and +0.46 from the atoms' shifts, to which the vibration at 704 cm⁻¹ (85% O and 12% Mo, by kinetic energy) gives +0.44.", "A plate's most nearly longitudinal thickness vibration has a coupling k² of up to 1.4%, with the plate's normal along (x, y, z) = (−0.39, −0.54, 0.75). Along it, the static permittivity with the cell held is 13.8, and the stiffness against stretching is 125 GPa. A shear thickness vibration's k² is up to 3.2%, with the normal along (x, y, z) = (0.07, 0.97, −0.23). Its motion is along (x, y, z) = (−0.46, 0.09, 0.88), with an e of 0.48 C/m² in size and a stiffness at zero field of 32.3 GPa. The static permittivity along that normal is 23.8.", "In a film that its substrate holds in the plane, the transverse coefficient e₃₁,f, which is the charge on its faces for a stretch in the plane, is up to 0.72 C/m² in size, with the film's normal along (x, y, z) = (0.56, 0.82, −0.13). With that normal, e₃₁,f is +0.72 C/m² for a stretch along (x, y, z) = (0.83, −0.55, 0.12), against −0.16 for one across that. Of the +0.72, +0.10 comes from the electrons with the atoms held, and +0.62 from the atoms' shifts, to which the vibration at 704 cm⁻¹ (85% O and 12% Mo, by kinetic energy) gives +0.68. The harvesting figure e₃₁,f²/ε is up to 2.5 GPa, with the normal along (x, y, z) = (0.58, 0.79, −0.21), where e₃₁,f is 0.71 C/m² in size and the film's relative permittivity is 23.0.", "In size, the largest longitudinal d is 8.1 pC/N, along (x, y, z) = (−0.39, −0.75, 0.53). The largest voltage coefficient g of a plate with electrodes on its faces, which is d over the free crystal's permittivity, both along its normal, is 52.7 mV m/N, along (x, y, z) = (−0.37, −0.61, 0.70). The largest shear coefficient of any cut is 15.6 pC/N in size, with the field along (x, y, z) = (0.22, 0.86, 0.46), and the shear in the plane normal to the field. The hydrostatic coefficient, which is the polarisation that an equal pressure on all sides gives, is 3.2 pC/N in size.", "For comparison, the crystal was relaxed again and calculated wholly in PBEsol, with a U of 4.38 eV on Mo and 2.4 eV on V. Its volume there is 1.3% smaller. Its gap on the k-mesh is then 1.13 eV. That gives a largest longitudinal e of 0.54 C/m² and d of 8.1 pC/N. That relaxation, and any run in PBEsol with phonons or Berry phases, count in this record's times, but not in its values.", "The remaining notes are on the crystal's structure and ground state.", "The magnetic order is undecided, since the lowest states are too close to rank with confidence."]}, "run_times": {"this_property": ["r²SCAN+U finite-difference Γ-point phonons with their ground state (9 atoms, 180 k-points, spin-polarised): 7.9 min on 16 vCPUs (Intel Xeon).", "r²SCAN+U single point with Berry-phase polarisation, 68 runs (9 atoms, spin-polarised): from 21 s to 1.7 min (both of those: 448 k-points) on 16 vCPUs, summing to 38 min.", "HSE06 single point (9 atoms, 80 k-points, spin-polarised): 3.1 min on 16 vCPUs (Intel Xeon).", "HSE06 DFPT permittivity and Born charges with their ground state (9 atoms, 80 k-points, further k-points of its own for the field's response, spin-polarised): 6.6 min on 32 vCPUs (Intel Xeon).", "PBEsol+U single point, 4 runs (9 atoms, spin-polarised): from 10 s (48 k-points, light settings) to 17 s (90 k-points) on 4 vCPUs (AMD EPYC), summing to 53 s.", "PBEsol+U search for the lowest filling of the orbitals, 2 runs (9 atoms, 3×3×3 k-mesh, spin-polarised, light settings): 8 to 15 s each on 4 vCPUs (AMD EPYC).", "PBEsol+U relaxation, 3 runs (9 atoms, spin-polarised): from 9 s (90 k-points, 8 steps) to 20 s (336 k-points, 2 steps) on 16 vCPUs (AMD EPYC), summing to 48 s.", "PBEsol+U single point with band energies, 3 runs (9 atoms, 336 k-points, spin-polarised): from 16 s (bands at 52 k-points) to 26 s (bands at 262 k-points) on 16 vCPUs (AMD EPYC), summing to 59 s.", "PBEsol+U DFPT Γ-point phonons, permittivity and Born charges with their ground state (9 atoms, 180 k-points, further k-points of its own for the field's response, spin-polarised): 2.7 min on 16 vCPUs (Intel Xeon).", "PBEsol+U single point with Berry-phase polarisation, 13 runs (9 atoms, 7×7×7 k-mesh, spin-polarised): 18 to 57 s each on 16 vCPUs (Intel Xeon), summing to 6.1 min.", "Together these used 20 vCPU-hours."]}}